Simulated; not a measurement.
{"formula": "Y6SbTe3S2", "space_group": "C2/m", "property": "relaxed structure and formation energy", "method": {"name": "r²SCAN+rVV10", "program": "dft"}, "notes": ["A learned potential took the relaxation's first steps, and DFT finished it. No distortion of lower symmetry was looked for, except any that an order of spins or orbitals brings, so the crystal may be unstable against one.", "The values with spin–orbit coupling rest on a further run, with no atom moved. All the others leave it out.", "The hull is built from a list of measured and predicted phases of these elements, in the same method. Most of those were relaxed by a learned potential and then loosely by DFT, which in a few left the potential's cell as it was.", "In our tests the cohesive energies of 22 transition metals missed by 0.4 eV per atom on average, and a compound carries its elements' errors in proportion.", "The states at the Fermi level are averaged over about 0.1 eV.", "A label such as Y1 counts that element's sites, in the structure's order.", "Our list of phases has no other structure of this formula, so none was compared."], "structure": {"cell": {"a": 7.221, "b": 12.477, "c": 7.407, "beta": 109.02}, "sites": [["Y", "4i", 0.284, 0, 0.7888], ["Y", "8j", 0.2503, 0.3235, 0.7838], ["Sb", "2a", 0, 0, 0], ["Te", "2d", 0, 0.5, 0.5], ["Te", "4h", 0, 0.1602, 0.5], ["S", "4g", 0, 0.3319, 0]], "relaxed_in": "r²SCAN+rVV10", "before_relaxation": {"source": "a calculated one from the Alexandria database", "space_group": "C2/m", "cell": {"a": 7.256, "b": 12.549, "c": 7.459, "beta": 108.96}, "sites": [["Y", "4i", 0.2859, 0, 0.7901], ["Y", "8j", 0.2499, 0.3228, 0.784], ["Sb", "2a", 0, 0, 0], ["Te", "2d", 0, 0.5, 0.5], ["Te", "4h", 0, 0.1592, 0.5], ["S", "4g", 0, 0.3318, 0]]}}, "values": {"formation_energy_eV_per_atom": -1.778, "energy_above_hull_meV_per_atom": 53, "cohesive_energy_eV_per_atom": 5.32, "band_gap_eV": 0.0, "states_at_fermi_level_per_eV_per_atom": 0.4, "unenhanced_sommerfeld_coefficient_mJ_per_K2_per_mol_of_atoms": 0.94, "density_g_per_cm3": 5.8, "volume_Å3_per_atom": 26.29, "magnetic_order": "none", "formation_energy_with_spin_orbit_eV_per_atom": -1.773, "band_gap_with_spin_orbit_eV": 0.0, "states_at_fermi_level_with_spin_orbit_per_eV_per_atom": 0.4, "dimensions_of_bonding": 3, "is_polar": false, "nearest_neighbours_Å": {"Y–S": 2.77, "Y–Sb": 2.96, "Y–Te": 3.03}, "neighbours": {"Y1": "2 S at 2.77 Å, 1 Sb at 2.96 Å, 3 Te (1 at 3.03 and 2 at 3.15 Å) and 1 Y at 3.63 Å", "Y2": "2 S at 2.77 and 2.78 Å, 1 Sb at 2.96 Å, 3 Te (1 at 3.06, 1 at 3.17 and 1 at 3.19 Å) and 1 Y at 3.69 Å", "Sb": "6 Y at 2.96 Å [octahedron, angles 83 to 97°]", "Te1": "6 Y (2 at 3.03 and 4 at 3.17 Å)", "Te2": "6 Y (2 at 3.06, 2 at 3.15 and 2 at 3.19 Å)", "S": "6 Y (4 at 2.77 and 2 at 2.78 Å)"}, "lowest_mixture_of_other_formulas": [{"formula": "Y2TeS", "space_group": "P6_3/mmc", "share_of_atoms": 0.667, "formation_energy_eV_per_atom": -1.982, "structure_is_by_analogy": true}, {"formula": "Y2SbTe", "space_group": "R-3m", "share_of_atoms": 0.333, "formation_energy_eV_per_atom": -1.527, "structure_is_by_analogy": true}], "energy_above_that_mixture_meV_per_atom": 53}, "notes_on_the_results": {"notes": ["Through its 3 Te and 2 S, each Y shares edges with 8 Y, and corners with 9 Y (Y–S/Te–Y 88 to 180°). That count leaves out Sb.", "The formation energy is relative to hcp Y (ferromagnetic in r²SCAN+rVV10, unlike the real metal; the moments lower that metal by about 40 meV per Y atom), rhombohedral Sb, trigonal Te and orthorhombic S₈.", "No lower state came from starting with parallel spins."], "on_the_method": {"known_error": "On compounds with a large volume per atom in our tests, it missed measured formation enthalpies by 0.06 eV per atom and volumes by 1.7% on average. Its competing phases and elements may have used any of our builds. Put on one zero, their energies agreed within 0.13 meV per atom in nine of ten, but about one magnetic run in fifty ended in another state."}}, "run_times": {"relaxation_and_ground_state": ["The learned potential PET-MAD, first guess at the structure, which DFT may not use (12 atoms): 11 s on 4 vCPUs (Intel Xeon).", "r²SCAN+rVV10 single point, 2 runs (12 atoms): 15 s (96 k-points, light settings) and 20 s (32 k-points, spin-polarised) on 4 vCPUs (AMD EPYC).", "r²SCAN+rVV10 single point, 3 runs (12 atoms): from 10 s to 14 s (both of those: 96 k-points, spin-polarised, light settings) on 16 vCPUs (AMD EPYC), summing to 37 s.", "r²SCAN+rVV10 relaxation (12 atoms, 5×5×5 k-mesh, 4 steps): 15 s on 16 vCPUs (AMD EPYC).", "r²SCAN+rVV10 single point with band energies (12 atoms, 160 k-points, bands at 241 k-points): 23 s on 16 vCPUs (AMD EPYC).", "r²SCAN+rVV10 single point with density of states (12 atoms, 63 k-points, 504-point k-mesh for the density of states): 11 s on 16 vCPUs (AMD EPYC).", "r²SCAN+rVV10+SOC single point with density of states (12 atoms, 63 k-points, 504-point k-mesh for the density of states): 48 s on 16 vCPUs (AMD EPYC).", "Together these used 39 vCPU-minutes."]}}